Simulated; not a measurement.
{"formula": "YScCu2Sn2", "space_group": "P3m1", "property": "relaxed structure and formation energy", "method": {"name": "r²SCAN", "program": "dft", "known_error": "On alloys and other crystals with few anions or none in our tests, it missed measured formation enthalpies by 0.05 eV per atom and volumes by 1.5% on average. Its competing phases and elements may have used one too. Put on one zero, their energies agreed within 0.13 meV per atom in nine of ten, but about one magnetic run in fifty ended in another state."}, "notes": ["A learned potential took the relaxation's first steps, and DFT finished it. No distortion of lower symmetry was looked for, except any that an order of spins or orbitals brings, so the crystal may be unstable against one.", "The values with spin–orbit coupling rest on a further run, with no atom moved. All the others leave it out.", "The hull is built from a list of measured and predicted phases of these elements, in the same method. Most of those were relaxed by a learned potential and then loosely by DFT, which in a few left the potential's cell as it was.", "In our tests the cohesive energies of 22 transition metals missed by 0.4 eV per atom on average, and a compound carries its elements' errors in proportion.", "The states at the Fermi level are averaged over about 0.1 eV.", "A label such as Cu1 counts that element's sites, in the structure's order.", "Our list of phases has no other structure of this formula, so none was compared.", "r²SCAN puts grey tin, the reference for Sn, about 0.1 eV per atom too far below white tin, the metal (against the real difference in Mehl et al., arXiv:2010.07168). So a metal's formation energy can be about 0.1 eV too high for each Sn atom, as our fit to measured intermetallics also finds, with a wide scatter. That changes its energy above the hull only where elemental Sn is a competing phase."], "values": {"formation_energy_eV_per_atom": -0.627, "energy_above_hull_meV_per_atom": 18, "cohesive_energy_eV_per_atom": 4.37, "band_gap_eV": 0.0, "states_at_fermi_level_per_eV_per_atom": 0.14, "unenhanced_sommerfeld_coefficient_mJ_per_K2_per_mol_of_atoms": 0.33, "density_g_per_cm3": 6.8, "volume_Å3_per_atom": 20.28, "magnetic_order": "none", "formation_energy_with_spin_orbit_eV_per_atom": -0.627, "band_gap_with_spin_orbit_eV": 0.0, "states_at_fermi_level_with_spin_orbit_per_eV_per_atom": 0.14, "dimensions_of_bonding": 3, "is_polar": true, "nearest_neighbours_Å": {"Cu–Sn": 2.65, "Sc–Cu": 2.81, "Y–Cu": 2.88}, "neighbours": {"Y": "6 Cu (3 at 2.88 and 3 at 3.51 Å), 6 Sn (3 at 3.09 and 3 at 3.25 Å) and 2 Sc at 3.55 and 3.57 Å", "Sc": "6 Cu (3 at 2.81 and 3 at 3.41 Å), 6 Sn (3 at 3.01 and 3 at 3.15 Å) and 2 Y at 3.55 and 3.57 Å", "Cu1": "4 Sn (3 at 2.65 and 1 at 2.72 Å), 3 Sc at 2.81 Å and 3 Y at 3.51 Å", "Cu2": "4 Sn (3 at 2.65 and 1 at 3.04 Å), 3 Y at 2.88 Å and 3 Sc at 3.41 Å", "Sn1": "4 Cu (3 at 2.65 and 1 at 2.72 Å), 3 Sc at 3.01 Å and 3 Y at 3.25 Å", "Sn2": "4 Cu (3 at 2.65 and 1 at 3.04 Å), 3 Y at 3.09 Å and 3 Sc at 3.15 Å"}, "lowest_mixture_of_other_formulas": [{"formula": "ScCuSn", "space_group": "F-43m", "share_of_atoms": 0.5, "formation_energy_eV_per_atom": -0.607, "structure_is_by_analogy": true}, {"formula": "YCuSn", "space_group": "F-43m", "share_of_atoms": 0.5, "formation_energy_eV_per_atom": -0.681, "structure_is_from": "our own calculations"}], "energy_above_that_mixture_meV_per_atom": 18}, "structure": {"cell": {"a": 4.441, "c": 7.124}, "sites": [["Y", "1a", 0, 0, 0], ["Sc", "1a", 0, 0, 0.4989], ["Cu", "1b", "1/3", "2/3", 0.3374], ["Cu", "1c", "2/3", "1/3", 0.8149], ["Sn", "1b", "1/3", "2/3", 0.7194], ["Sn", "1c", "2/3", "1/3", 0.2417]], "relaxed_in": "r²SCAN", "before_relaxation": {"source": "a calculated one from the Open Quantum Materials Database", "space_group": "P3m1", "cell": {"a": 4.475, "c": 7.107}, "sites": [["Y", "1a", 0, 0, 0], ["Sc", "1a", 0, 0, 0.4991], ["Cu", "1b", "1/3", "2/3", 0.3336], ["Cu", "1c", "2/3", "1/3", 0.8118], ["Sn", "1b", "1/3", "2/3", 0.7192], ["Sn", "1c", "2/3", "1/3", 0.2422]]}}, "notes_on_the_results": {"notes": ["The formation energy is relative to hcp Y (ferromagnetic in r²SCAN, unlike the real metal; the moments lower that metal by about 40 meV per Y atom), hcp Sc (ferromagnetic in r²SCAN, unlike the real metal; the moments lower that metal by about 40 meV per Sc atom), fcc Cu and grey Sn.", "No lower state came from starting with parallel spins.", "Its electrons could fill whole bands, but these overlap the next by at least 0.70 eV."]}, "run_times": {"relaxation_and_ground_state": ["The learned potential PET-MAD, first guess at the structure, which DFT may not use (6 atoms): 14 s on 4 vCPUs (AMD EPYC).", "r²SCAN single point, 5 runs (6 atoms): from 11 s (100 k-points, spin-polarised) to 19 s (847 k-points) on 4 vCPUs (AMD EPYC), summing to 76 s.", "r²SCAN relaxation (6 atoms, 450 k-points, 5 steps): 23 s on 4 vCPUs (AMD EPYC).", "r²SCAN single point with band energies (6 atoms, 450 k-points, bands at 237 k-points): 33 s on 4 vCPUs (AMD EPYC).", "r²SCAN single point with density of states (6 atoms, 196 k-points, 1,568-point k-mesh for the density of states): 21 s on 4 vCPUs (AMD EPYC).", "r²SCAN+SOC single point with density of states (6 atoms, 196 k-points, 1,568-point k-mesh for the density of states): 28 s on 16 vCPUs (AMD EPYC).", "Together these used 19 vCPU-minutes."]}}